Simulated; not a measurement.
{"formula": "MgCr3(SO4)6", "space_group": "R3", "property": "refractive index and optical absorption", "method": {"name": "r²SCAN+U by independent particles, moved to HSE06's gap, without excitons, local fields, phonons or spin–orbit coupling", "program": "dft", "known_error": "We have no test on magnets, and in our tests on 54 other crystals with direct gaps over 1.2 eV, it missed the refractive index measured below the gap by 3% on average."}, "notes": ["HSE06 can hold up moments and open a false gap in a compound that is really a metal, as many with one d electron or a mixed valence are.", "The onsets share the error of HSE06's gap. In our tests on 44 magnetic insulators of 3d metals, HSE06 missed the measured gap, mostly an edge of absorption, by 0.7 eV on average, and was usually too wide.", "Coordinates of k are in the reciprocal axes of the conventional cell.", "The remaining notes are on the crystal's structure and ground state.", "In our tests on oxides, the gap in r²SCAN with a U missed measured ones by 0.5 eV on average, and was about as often too wide as too narrow.", "r²SCAN+U can choose the wrong magnetic order, or give one to a crystal that really has none."], "caution": "Some of these results are doubtful; see the notes after them.", "structure": {"cell": {"a": 8.18, "c": 22.025}, "sites": [["Mg", "3a", 0, 0, -0.0008], ["Cr", "3a", 0, 0, 0.2084], ["Cr", "3a", 0, 0, 0.4956], ["Cr", "3a", 0, 0, 0.7027], ["S", "9b", -0.0002, 0.709, 0.102], ["S", "9b", 0.0543, 0.3782, 0.2696], ["O", "9b", 0.0456, 0.8302, 0.4442], ["O", "9b", 0.0801, 0.851, 0.0548], ["O", "9b", 0.085, 0.8617, 0.7523], ["O", "9b", 0.141, 0.6881, 0.8268], ["O", "9b", 0.1452, 0.4626, 0.2112], ["O", "9b", 0.1604, 0.4705, 0.9319], ["O", "9b", 0.1809, 0.4258, 0.6167], ["O", "9b", 0.2025, 0.4466, 0.3182]], "relaxed_in": "r²SCAN+U (U = 1 eV on Cr)", "starting_structure": "a calculated one from the Materials Project"}, "values": {"refractive_index_at_long_wavelengths": 2.28, "electronic_permittivity": 5.19, "refractive_index_at_589_nm": 1.27, "refractive_index_at_589_nm_by_polarisation": {"across c": 1.35, "along c": 1.11}, "birefringence_at_long_wavelengths": 0.345, "birefringence_at_589_nm": 0.238, "abbe_number": null, "onset_of_direct_absorption_at_1_per_μm_eV": 1.1, "onset_above_band_gap_eV": 0.04, "onset_of_direct_absorption_at_10_per_μm_eV": 1.1, "direct_absorption_at_589_nm_per_μm": 5.5, "efficiency_of_an_ideal_solar_cell_0.5_μm_thick_by_direct_absorption_percent": 29.0}, "ground_state": {"method": "r²SCAN+U", "program": "dft", "energy_above_hull_meV_per_atom": 16, "magnetic_order": "ferromagnetic"}, "notes_on_the_results": {"notes": ["Every transition is moved up by 0.94 eV, which makes the least direct gap 1.10 eV, as in HSE06. The band gap in HSE06 is 1.07 eV, and without phonons nothing is absorbed between the two.", "The transition across r²SCAN+U's least direct gap, at the zone-boundary point k = (0.5, 0, 0.5), is weak: its Kane energy 2|p|²/m is 0.01 eV, as a mean over polarisations (0.01 across c and 0.03 along c). No transition at that point up to 3.0 eV higher has a mean Kane energy of 1 eV. But absorption is strong just above that gap, so the transition across the least direct gap doesn't describe the edge.", "Up to 8 eV, the mean ε₂, smoothed by 0.1 eV, has a peak of 1.9 at 6.4 eV.", "Light of 589 nm lies above the direct gap, so the index there is the real part of a complex one, which we haven't tested and which can change fast with the wavelength. The mean index rises by 0.3367 from 656 to 486 nm, for an Abbe number of 0.9, which doesn't count, since the crystal absorbs at or near those wavelengths.", "Sunlight (AM1.5G) offers 45.0 mA/cm² above the band gap of 1.07 eV, of which a film 500 nm thick on a mirror, with no reflection at its front, absorbs 40.7. With only the radiative loss of a perfect absorber with that gap, a film's efficiency would be 29.0%. That is as uncertain as the absorption near the edge.", "The shift exceeds the gap that it corrects, so the strength of the absorption near the edge is uncertain. Where that absorption is strong, the index is uncertain too, even at long wavelengths. In a magnet one shift for all transitions is crude, and those within an ion's own shell, which colour many such crystals, are missing.", "The remaining notes are on the crystal's structure and ground state.", "The Cr ions lie on a symmetry axis and, by a rough count from the net moment, may have their d level partly filled, and no run started from a Jahn–Teller distortion that alternates from ion to ion. So r²SCAN+U could have missed a gap that needs such a distortion, or an order of the orbitals or charges."]}, "run_times": {"this_property": ["HSE06 single point with band energies (34 atoms, 16 k-points, bands at 3 k-points, spin-polarised): 1.8 min on 16 vCPUs (AMD EPYC).", "r²SCAN+U single point with independent-particle optics (34 atoms, 6×6×6 k-mesh, 230 bands, k·p interpolation between the k-points, spin-polarised): 3.7 min on 16 vCPUs (AMD EPYC).", "r²SCAN+U single point with independent-particle optics (34 atoms, 6×6×6 k-mesh, 1 k-point for the optics, 54 empty bands, spin-polarised): 2.6 min on 16 vCPUs (AMD EPYC).", "Together these used 2.2 vCPU-hours."]}}